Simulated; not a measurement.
{"formula": "C16H32Cl2Ga2N2O2", "space_group": "P-1", "property": "orbital make-up of the electronic states", "method": {"name": "r²SCAN+rVV10, with Löwdin's projections of the states", "program": "our DFT code", "known_error": "In our tests on 61 crystals, our DFT code and VASP agreed within 0.05 eV on a centre and 1 point on a share nine times in ten, but another choice of orbitals often changes a share by 10 to 60% of itself, and typically moves a centre by 0.1 eV, or by 0.3 for an early metal's d and 0.7 for a metal's p."}, "notes": ["Our DFT code projects the states on free atoms' orbitals, made orthogonal by Löwdin's method, and our own script averages over energy, so counts and shares are approximate.", "A shell's centre is the mean energy of the middle 80% of its filled states, over all its element's atoms, and its marks are the means around their 10% and 90% points. Its count includes its share of the bonds, so a formally empty shell has one too.", "Energies are from the valence-band top, and states are counted down to −12 eV, or −17 for Ga 4s. A shell may have gaps between its marks, so its centre is a mean and needn't be a level. Weight in a distant band can pull a mark far out, and the centre too.", "The shares of the highest filled and the lowest empty state are means over any states that are degenerate with them. Those within 0.3 eV can differ, since a flatter band nearby can outweigh that state.", "The rest of the states lies in shells that aren't named, such as most elements' outer s, or in no orbital, as between the atoms.", "The remaining notes are on the crystal's structure and ground state.", "In a crystal of molecules, the gap in r²SCAN+rVV10 was typically 35 to 45% narrower than by G₀W₀ in our tests."], "caution": "Some of these results are doubtful; see the notes after them.", "structure": {"cell": {"a": 6.752, "b": 7.148, "c": 11.464, "alpha": 81.4, "beta": 87.57, "gamma": 76.3}, "sites": [["N", "2i", 0.071, 0.2333, 0.439], ["H", "2i", 0.0595, 0.7699, 0.1214], ["H", "2i", 0.0849, 0.8617, 0.4103], ["H", "2i", 0.1374, 0.3417, 0.7211], ["H", "2i", 0.1448, 0.271, 0.0624], ["H", "2i", 0.1739, 0.0181, 0.5769], ["H", "2i", 0.2119, 0.2145, 0.4005], ["H", "2i", 0.1565, 0.839, 0.7532], ["H", "2i", 0.1539, 0.8657, 0.9034], ["H", "2i", 0.2602, 0.5906, 0.0698], ["H", "2i", 0.2778, 0.5609, 0.462], ["H", "2i", 0.3135, 0.7341, 0.1717], ["H", "2i", 0.3515, 0.2625, 0.9606], ["H", "2i", 0.2307, 0.6317, 0.8604], ["H", "2i", 0.2954, 0.0449, 0.0329], ["H", "2i", 0.3426, 0.7006, 0.5617], ["H", "2i", 0.3726, 0.4463, 0.6031], ["Ga", "2i", 0.4822, 0.1857, 0.1745], ["C", "2i", 0.0165, 0.4682, 0.6935], ["C", "2i", 0.0325, 0.0792, 0.528], ["C", "2i", 0.0652, 0.6076, 0.6036], ["C", "2i", 0.1688, 0.5122, 0.2464], ["C", "2i", 0.1997, 0.6616, 0.1462], ["C", "2i", 0.2999, 0.1929, 0.0441], ["C", "2i", 0.2768, 0.5768, 0.5554], ["C", "2i", 0.2371, 0.784, 0.8362], ["O", "2i", 0.3205, 0.3664, 0.2763], ["Cl", "2i", 0.4772, 0.9236, 0.316]], "relaxed_in": "r²SCAN+rVV10", "starting_structure": "a measured one from the Crystallography Open Database"}, "values": {"filled_shells": {"N 2p": {"electrons_per_atom": 3.6, "centre_eV": -5.83, "lower_mark_eV": -10.1, "upper_mark_eV": -0.9}, "H 1s": {"electrons_per_atom": 0.7, "centre_eV": -5.37, "lower_mark_eV": -11.0, "upper_mark_eV": -3.2}, "Ga 4s": {"electrons_per_atom": 0.9, "centre_eV": -5.83, "lower_mark_eV": -12.7, "upper_mark_eV": -2.6}, "Ga 4p": {"electrons_per_atom": 1.1, "centre_eV": -3.7, "lower_mark_eV": -11.2, "upper_mark_eV": -0.6}, "C 2p": {"electrons_per_atom": 3.0, "centre_eV": -4.43, "lower_mark_eV": -7.7, "upper_mark_eV": -1.2}, "O 2p": {"electrons_per_atom": 4.7, "centre_eV": -3.85, "lower_mark_eV": -7.9, "upper_mark_eV": -0.8}, "Cl 3p": {"electrons_per_atom": 5.5, "centre_eV": -1.74, "lower_mark_eV": -3.5, "upper_mark_eV": -1.0}}, "shares_within_0.3_eV_of_the_valence_band_top_percent": {"C 2p": 55, "N 2p": 21, "O 2p": 15, "H 1s": 3, "Cl 3p": 2, "Ga 4p": 1, "the rest": 2}, "shares_within_0.3_eV_of_the_conduction_band_bottom_percent": {"C 2p": 61, "N 2p": 15, "O 2p": 9, "H 1s": 9, "Ga 4p": 1, "the rest": 4}, "shares_of_the_highest_filled_state_percent": {"C 2p": 53, "N 2p": 23, "O 2p": 16, "H 1s": 3, "Cl 3p": 3, "Ga 4p": 1, "the rest": 2}, "shares_of_the_lowest_empty_state_percent": {"C 2p": 61, "N 2p": 15, "O 2p": 10, "H 1s": 9, "Ga 4p": 1, "the rest": 4}}, "ground_state": {"method": "r²SCAN+rVV10", "program": "our DFT code", "energy_above_hull_meV_per_atom": 143, "magnetic_order": "none"}, "notes_on_the_results": {"notes": ["What a shell has below the lowest energy that is counted, as in the 2s bands of N, O and F, is left out, so its count can be short. That limit may run through a band here, so the marks and centres of N 2p, H 1s and Ga 4p may depend on it.", "The remaining notes are on the crystal's structure and ground state.", "Its volume ends 7% smaller than in the measured structure from which it began. The calculation leaves out thermal and zero-point expansion."]}, "run_times": {"this_property": ["Our DFT code, r²SCAN+rVV10 single point with density of states (56 atoms, 48 k-points, 360-point k-mesh for the density of states): 2.8 min on 16 vCPUs (AMD EPYC)."]}}